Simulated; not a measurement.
{"formula": "Sc2PtSi2", "space_group": "P4/mbm", "property": "electric field gradients and quadrupole couplings", "method": {"name": "r²SCAN", "program": "dft", "known_error": "These runs use's own PAW data, which differ from the ground state's."}, "notes": ["The gradients are for atoms at rest. Vzz is the tensor's principal value of largest size. A coupling is the size of eQVzz/h, for the isotope's tabulated quadrupole moment Q (Stone, IAEA, INDC(NDS)-0833, 2021).", "Spin–orbit coupling is left out, which can move the gradients at and beside Pt. In our tests it moved some heavy elements' by next to nothing, and Bi's in Bi₂Se₃ by over half.", "We haven't compared a gradient at Pt with measurement, so the known error doesn't cover it."], "caution": "Some of these results are doubtful; see the notes after them.", "structure": {"cell": {"a": 6.282, "c": 4.24}, "sites": [["Sc", "4g", 0.1709, 0.6709, 0], ["Pt", "2b", 0, 0, 0.5], ["Si", "4h", 0.3652, 0.8652, 0.5]], "relaxed_in": "r²SCAN", "starting_structure": "a calculated one from the Open Quantum Materials Database"}, "values": {"sites": {"Sc": {"Vzz_1e21_V_per_m2": -2.03, "asymmetry": 0.31, "isotope": "45Sc", "quadrupole_coupling_size_MHz": 10.8, "highest_NQR_line_MHz": 2.29}, "Pt": {"Vzz_1e21_V_per_m2": -12.2, "asymmetry": 0.0, "Vzz_axis": "along c"}, "Si": {"Vzz_1e21_V_per_m2": -2.78, "asymmetry": 0.55}}}, "ground_state": {"method": "r²SCAN", "program": "dft", "energy_above_hull_meV_per_atom": 2, "magnetic_order": "none"}, "notes_on_the_results": {"notes": ["By Löwdin's projections in the DFT code, Pt's d orbitals hold 8.91 electrons, and dxy + dx²−y² − (dxz + dyz)/2 − dz² is −0.28, with z along the axis of Vzz. These counts move charge from anions to cations, so they compare only between sites with like neighbours, and to about 0.03 electron. A positive imbalance makes Vzz more positive, but uneven p orbitals, which aren't counted, often outweigh it.", "The gradient at Pt is what is left of large parts that cancel.", "At Sc and Si, a coarser mesh of k-points may change the gradient by up to a quarter, or by 0.04 × 10²¹ V/m² where it is small."]}, "run_times": {"this_property": ["r²SCAN single point with electric field gradients (10 atoms, 2,420 k-points): 93 s on 4 vCPUs (Intel Xeon).", "r²SCAN single point with electric field gradients on a coarser k-mesh as a check (10 atoms, 1,078 k-points): 36 s on 4 vCPUs (Intel Xeon).", "r²SCAN single point (10 atoms, 512 k-points): 18 s on 4 vCPUs (AMD EPYC).", "Together these used 9.8 vCPU-minutes."]}}